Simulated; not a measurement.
{"formula": "SnGeSe2", "space_group": "Pmc2_1", "property": "surface energy and band edges", "of": {"face": "(1 1 0)", "termination": "Se, with Se at 0.09 Å and SnGe at 0.39 Å beneath it as cut"}, "method": {"name": "r²SCAN+rVV10 on a slab, with HSE06 for the band edges that are marked so", "program": "dft", "known_error": "In our tests on ten faces, ionisation energies were on average 0.4 eV off in HSE06 and 0.8 in r²SCAN, and up to 1.1 and 1.7 too low (MgO), and seven faces' affinities 0.3 and 0.4 eV off on average, and up to 0.9 and 1.2; the surface energy is untested."}, "notes": ["Layers, chains or molecules can stay where the learned potential left them, with forces under the limit, so the outer atoms' moves are unsure.", "The cut breaks 3.0 Ge–Se (2.59 Å) and 3.0 Sn–Se (2.75 Å) bonds per nm², besides 3.0 Sn–Ge (3.48 Å) and 3.0 Sn–Se (3.40 Å) contacts, for the two new faces together.", "The slab is bare and stoichiometric. A learned potential (PET-OMat) chose its cut and starting positions, from which r²SCAN+rVV10 relaxed it, with its middle held. A reconstruction may have been missed.", "The values leave out spin–orbit coupling."], "caution": "Some of these results are doubtful; see the notes after them.", "structure": {"cell": {"a": 3.951, "b": 4.58, "c": 11.187}, "sites": [["Sn", "2a", 0, 0.1354, 0], ["Ge", "2b", 0.5, 0.3762, 0.2366], ["Se", "2a", 0, 0.261, 0.7542], ["Se", "2b", 0.5, 0.2692, 0.4585]], "relaxed_in": "r²SCAN+rVV10", "starting_structure": "a calculated one from the Materials Project", "slab": {"atoms": 48, "thickness_A": 18.0, "surface_cell": {"a": 6.05, "b": 11.19, "gamma": 90.0}}}, "values": {"surface_energy_J_per_m2": 0.47, "ionisation_energy_eV": 5.23, "electron_affinity_eV": 4.29, "ionisation_energy_hse06_eV": 5.3, "electron_affinity_hse06_eV": 4.17, "gap_at_face_eV": 0.94, "tensile_surface_stress_averaged_over_directions_N_per_m": 0.0, "outer_atoms_move_out_from_slab_middle_A": {"Se": 0.12}}, "ground_state": {"method": "r²SCAN+rVV10", "program": "dft", "energy_above_hull_meV_per_atom": 21, "magnetic_order": "none"}, "notes_on_the_results": {"notes": ["The surface energy isn't converged with thickness: a thinner slab gives 0.37 J/m².", "The remaining notes are on the crystal's structure and ground state.", "At its size, the gap in r²SCAN+rVV10 is typically 20 to 40% too narrow, by our tests, and can be under half the real one."]}, "run_times": {"this_property": ["The learned potential PET-OMat, first guess at the structure, which DFT may not use (8 atoms): 9 s on 4 vCPUs (Intel Xeon).", "The learned potential PET-OMat, screening and relaxations of candidate slabs, 4 runs (at most 128 atoms): from 43 s (1 face) to 2.5 min (12 faces) on 16 vCPUs (AMD EPYC), summing to 5.7 min.", "r²SCAN+rVV10 single point, 11 runs: from 11 s (16 atoms, 56 k-points, cell with vacuum) to 84 s (40 atoms, 56 k-points, cell with vacuum) on 16 vCPUs (AMD EPYC), summing to 6.2 min.", "r²SCAN+rVV10 single point (24 atoms, 10 k-points, cell with vacuum): 53 s on 4 vCPUs (AMD EPYC).", "r²SCAN+rVV10 single point, 7 runs: from 13 s (8 atoms, 224 k-points) to 2.4 min (24 atoms, 16 k-points, cell with vacuum) on 4 vCPUs, summing to 6.6 min.", "r²SCAN+rVV10 relaxation in a fixed cell, 3 runs (cell with vacuum): from 4.8 min (24 atoms, 12 k-points, 5 steps) to 6.0 min (32 atoms, 8 k-points, 8 steps) on 4 vCPUs (Intel Xeon), summing to 17 min.", "r²SCAN+rVV10 relaxation in a fixed cell, 3 runs (cell with vacuum): from 60 s (40 atoms, 12 k-points, 5 steps) to 3.5 min (48 atoms, 8 k-points, 15 steps) on 16 vCPUs, summing to 5.8 min.", "r²SCAN+rVV10 single point with band energies, 3 runs (cell with vacuum): from 80 s (40 atoms, 16 k-points, bands at 21 k-points) to 92 s (40 atoms, 24 k-points, bands at 21 k-points) on 16 vCPUs (AMD EPYC), summing to 4.3 min.", "r²SCAN+rVV10 single point with band energies, 2 runs (8 atoms, bands at 1 k-point): 15 s (72 k-points) and 17 s (120 k-points) on 4 vCPUs (AMD EPYC).", "HSE06 single point with band energies (8 atoms, 72 k-points, bands at 8 k-points): 25 s on 16 vCPUs (AMD EPYC).", "HSE06 single point, 3 runs (cell with vacuum): from 83 s (24 atoms, 10 k-points) to 2.1 min (32 atoms, 6 k-points) on 16 vCPUs (AMD EPYC), summing to 5.3 min.", "Together these used 9.0 vCPU-hours.", "These runs were for 4 cuts of its faces together."]}}